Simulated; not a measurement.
{"formula": "Pb2WO5", "space_group": "C2/m", "property": "lattice thermal conductivity", "of": {"temperature_K": 300}, "method": {"name": "the phonons' Boltzmann equation with three-phonon, four-phonon and isotope scattering, and wave-like tunnelling between branches, on forces from r²SCAN", "program": "The DFT code, phono3py 4.13 and FourPhonon 1.3, with our own scripts for the force constants", "known_error": "In our tests near 300 K, some in PBEsol, crystals that were too anharmonic for this method or had imaginary modes came out at 0.3 to 4 times the measured value."}, "notes": ["The crystal is taken as perfectly ordered, and any mixing of its elements on one kind of site, as in a solid solution, would usually lower the conductivity, and greatly if their masses differ widely.", "An element's sites are numbered in the order in which the structure lists them.", "Wavevectors q are in the reciprocal axes of the conventional cell.", "The vibrations are calculated without spin–orbit coupling, which can shift them with such heavy atoms.", "The remaining notes are on the crystal's structure and ground state.", "In a wide-gap oxide of Ti, V, Nb, Ta, Mo or W, the gap in r²SCAN is typically 0 to 15% below the measured edge of absorption, by our tests.", "With spin–orbit coupling a gap in r²SCAN is usually too narrow, so it needn't be nearer the real one than the gap without."], "caution": "Some of these results are doubtful; see the notes after them.", "values": {"conductivity_W_per_m_K": null}, "structure": {"cell": {"a": 14.28, "b": 5.835, "c": 7.381, "beta": 113.32}, "sites": [["Pb", "4i", 0.0111, 0, 0.253], ["Pb", "4i", 0.3649, 0, 0.8864], ["W", "4i", 0.3315, 0, 0.3396], ["O", "4g", 0, 0.2471, 0], ["O", "4i", 0.2008, 0, 0.304], ["O", "4i", 0.411, 0, 0.599], ["O", "8j", 0.1446, 0.2568, 0.7801]], "relaxed_in": "r²SCAN", "starting_structure": "a calculated one from the Materials Project"}, "ground_state": {"method": "r²SCAN", "program": "dft", "energy_above_hull_meV_per_atom": 5, "magnetic_order": "none"}, "notes_on_the_results": {"notes": ["The conductivity isn't settled, since the calculation gives its phonons a mean width of 20.2% of their frequencies, counting none as over 100%, which is too wide for the method, whose limit is 8%. That width may be the method's error, since the crystal has stiff bonds, with phonons up to 944 cm⁻¹, and where such bonds swing, as in a molecular ion, this method can overstate four-phonon scattering. Without four-phonon scattering, whose calculated rates are unsure once they are so high, the mean width would be 5.9%. The fitted force constants give no imaginary phonon.", "The solution itself came to 0.59 W/(m K), as a mean over directions. That and the figures below may be far off, and count as no values. In our tests, crystals that were too anharmonic mostly came out at 0.4 to 0.9 times their measured conductivities, but CuI at 4 times. The force constants were fitted to the forces in 86 randomly displaced supercells, with Born charges found by perturbation theory with r²SCAN.", "By direction, the solution came to 0.52 W/(m K) along a, 0.65 along b and 0.64 along c, and its principal values are 0.46, 0.65 and 0.65. The lowest lies 13° from the normal to b and c.", "The heat capacity is 1.91 MJ/(m³ K). In displacements as large as classical thermal motion's, the cubic forces are 15% of the harmonic ones. The strongest bonds set that figure, which says little of a loosely held atom. Over all the modes, most of which carry little heat, the phonons' widths are on average 20.2% of their frequencies, and would be 5.9% without four-phonon scattering. Four-phonon collisions make 45% of the scattering of those that carry the heat.", "Half of the heat is carried by phonons below 54 cm⁻¹, and nine tenths below 412, in a spectrum that reaches 944 and whose widest gap runs from 471 to 782. Half is carried by free paths of over 0.82 nm, in modes that hold 4.2% of the heat capacity. Half is carried by phonons that are faster than 1.5 km/s, and half by those that live longer than 0.65 ps. These medians follow whichever modes still carry the heat, so more scattering can raise them.", "By frequency, in steps of 50 cm⁻¹ from zero, the shares of the heat are 48, 12, 5, 1, 0, 4, 10, 8 and 8%, with 3% above 450. By branch, counted from the lowest at each wavevector, the first 6 carry 15, 16, 13, 2, 3 and 2%, and the other 42 together 50%.", "These are the 8 modes with the largest shares of the heat on this mesh of 378 wavevectors, each with its number of equivalent wavevectors, its frequency, speed and lifetime, and their joint share: branch 2 at q = (0, 0, 1/7), ×2, 10 cm⁻¹, 1.7 km/s, 20 ps, 3.2%; branch 3 at q = (1/3, 0, −1/7), ×2, 24 cm⁻¹, 2.7 km/s, 4.9 ps, 2.5%; branch 3 at q = (0, 0, 1/7), ×2, 20 cm⁻¹, 2.9 km/s, 4.8 ps, 2.4%; branch 3 at q = (0, 1/9, 0), ×2, 19 cm⁻¹, 2.9 km/s, 4.0 ps, 1.7%; branch 3 at q = (0, 1/9, 1/7), ×4, 22 cm⁻¹, 2.2 km/s, 2.9 ps, 1.4%; branch 1 at q = (1/3, 1/9, 0), ×4, 11 cm⁻¹, 1.1 km/s, 11 ps, 1.4%; branch 2 at q = (2/3, 1/9, −1/7), ×4, 26 cm⁻¹, 2.3 km/s, 2.3 ps, 1.0%; branch 3 at q = (1/3, 0, 0), ×2, 24 cm⁻¹, 2.6 km/s, 2.1 ps, 1.0%. The modes nearest Γ also stand for the longer waves that the mesh misses, so their shares, and those of the lowest frequencies, depend on the mesh. The four-phonon rates are sampled at random, so the lifetime and share of a mode that is scattered mostly that way can be far off.", "It would be 57% higher without four-phonon scattering, the same with one isotope of each element, and the same by relaxation times. Tunnelling between modes gives 61% of it, or 0.36 W/(m K), which is left out of the shares of the heat above. Our own correction for the longest sound waves, which phono3py's mesh samples poorly, gives 3% of the conductivity. In grains of 100 nm, whose walls scatter every phonon, it is 0.58 W/(m K), or 98% as much. That includes 0.36 W/(m K) of tunnelling, which was calculated again with the walls' scattering added to the modes' widths. Of the heat in those grains, tunnelling aside, half is carried below 60 cm⁻¹ and nine tenths below 414, and the lowest three branches carry 42%. With tunnelling, the conductivity within such a grain is 0.52 W/(m K) along a, 0.65 along b and 0.63 along c. Tunnelling isn't calculated again for the mean values without four-phonon scattering and with one isotope of each element, but is held at 0.36 W/(m K).", "By the fitted force constants, the lowest optical mode at Γ is 34 cm⁻¹, with 50% of its kinetic energy on Pb (40% on Pb2 and 11% on Pb1) and 43% on O (38% on O4); and the lowest mode of the waves that double the cell, at q = (1/2, 1/2, 0), is 17 cm⁻¹, moving the atoms mostly along c, with 59% of its kinetic energy on Pb (42% on Pb2 and 16% on Pb1), 29% on W and 12% on O. Under 40 cm⁻¹ the fit can be off by tens of cm⁻¹, and can hide a weak instability. A mode can be low because its atoms are heavy, so these shares needn't show which atom is held most loosely.", "At 300 K its phonons are strongly damped. Heat then also shifts their frequencies, which is left out, and can change the value by a third or more. The widths and the four-phonon share may be too high, and the conductivity too low, since the crystal has stiff bonds, with phonons up to 944 cm⁻¹, and where such bonds swing, as in a molecular ion, this method can overstate four-phonon scattering.", "A separate calculation of its harmonic spectrum, by frozen waves, found no imaginary mode at its own wavevectors."]}, "run_times": {"this_property": ["Drawing of randomly displaced supercells: 2 s on 4 vCPUs (Intel Xeon).", "r²SCAN single point, 75 runs: from 12 s (64 atoms, 2 k-points) to 2.4 min (80 atoms, 6 k-points) on 4 vCPUs, summing to 46 min.", "r²SCAN single point, 15 runs: from 7 s (64 atoms, 4 k-points) to 20 s (80 atoms, 6 k-points) on 16 vCPUs, summing to 3.2 min.", "r²SCAN DFPT permittivity and Born charges with their ground state (16 atoms, 36 k-points, further k-points of its own for the field's response): 2.0 min on 4 vCPUs (Intel Xeon Platinum 8259CL).", "phono3py and FourPhonon, phonon Boltzmann transport with three-phonon scattering and randomly sampled four-phonon processes, after a fit of force constants to given forces (16 atoms, 378 three-phonon q-points): 4.4 min on 16 vCPUs (AMD EPYC).", "Together these used 5.2 vCPU-hours."]}}